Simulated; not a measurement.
{"series": "the Ti 2p line of Ti that is bonded to five N and one O at an interface, from that of the TiN electrode there, by the stack", "what_changes": "the stack, and the atom's own place and strain", "about": "These values are gathered from the members' own records, and the series may have further members that aren't given here. A pair of members is compared in the methods that have both. The methods disagree on it if two put it in opposite orders, each by more than any stated margin, and it's otherwise too close to tell if one is within that margin. Signs are counted likewise. A percentage is null where the mean size is within the margin. Agreement between methods doesn't show that they're right.", "quantities": [{"quantity": "its shift, in eV", "methods_and_checks": ["XPS binding energies by ΔSCF in VASP 6.6.1, with plane waves to 420 eV and PAW potentials, in the meta-GGA r²SCAN, the meta-GGA LAK and the GGA PBEsol, each self-consistent. A binding energy is the total energy with one core electron taken from one atom, less the ground state's, with the atoms held. The valence electrons relax about the hole. The hole is spherical and has no spin, and the other core electrons are frozen, so there are no multiplets, spin–orbit splittings, satellites or widths. The structures were relaxed beforehand in our DFT code's r²SCAN. The runs have the one k-point (¼, ¼, 0), 0.2 eV of Gaussian smearing and no spin. The electron goes to the Fermi level, so the cell stays neutral. The hole's periodic images are removed by this study's own model of a Gaussian charge between grounded plates, with the oxide's calculated optical permittivity. The metal's electrons screen the hole, partly on its own atom, whose gain is counted in the bands within about 1 eV of the Fermi level. Holes are made only in the metal and within about 5.5 Å of it, since in so small a cell a further one and its images can pull the oxide's conduction band down to the Fermi level. Each binding energy is calculated as a difference from the same line in a gas, and put on an absolute scale by the measured Ti 2p₃/₂ at 465.4 eV in TiCl₄ (as given in Kahk, Faraday Discuss., 236, 364, 2022). A shift uses no measured value. Against measurements, this study's HSE06 values (r²SCAN's at metals) were off on average by 0.32 eV (28.4%) in 55 shifts of atoms at interfaces or defects (with the right sign in 50 of the 51 of 0.3 eV or more), 0.33 eV (12.1%) in 16 shifts between layers (with the right sign in 16 of the 16 of 0.3 eV or more) and 0.42 eV (42% of a typical shift of 1 eV) in 38 lines counted from another element's or from a metal's Fermi level. Our marks are 25% with nine right signs in ten for each of the first two groups, and 0.5 eV for the third. By those, the first misses. Without GeO₂'s values, whose miss led us to change Ge's PAW file, the first group was 0.29 eV (26.6%) off, and the first misses. 49 more measured values have no calculated one. A measured peak's assignment to a bonding is itself often inferred, and some were measured on another shell, as Ga's and Ge's 3d. As a test of the frozen core, HSE06's shifts between gas molecules were set against all-electron ΔSCF in PySCF: Ti 2p was, in one shift, 0.29 eV (7%) too large. Each value is one atom's, in one small model, and atoms of one bonding differ by a few tenths of an eV in a glass. The core is frozen but for the hole."], "members": [{"member": "Ti105 in a stack of monoclinic HfO₂(010) between TiN(001) electrodes with 7.5 more O per nm², in the electrode's outer plane at interface 1", "r²SCAN": 0.82, "LAK": 0.87, "PBEsol": 0.69}, {"member": "Ti111 in a stack of monoclinic ZrO₂(010) between TiN(001) electrodes with 5.5 more O per nm², in the electrode's outer plane at interface 1", "r²SCAN": 0.89, "LAK": 0.93, "PBEsol": 0.76}, {"member": "Ti112 in a stack of monoclinic HfO₂(010) between TiN(001) electrodes, in the electrode's outer plane at interface 1", "note": "The electrode has drawn O outwards, so that the oxide's outer layers are rebuilt and have O vacancies of their own. ", "r²SCAN": 0.05, "LAK": 0.05, "PBEsol": 0.04}, {"member": "Ti113 in a stack of monoclinic HfO₂(010) between TiN(001) electrodes, in the electrode's outer plane at interface 1", "note": "The electrode has drawn O outwards, so that the oxide's outer layers are rebuilt and have O vacancies of their own. ", "r²SCAN": 0.52, "LAK": 0.56, "PBEsol": 0.45}, {"member": "Ti113 in a stack of monoclinic ZrO₂(010) between TiN(001) electrodes, in the electrode's outer plane at interface 1", "note": "The electrode has drawn O outwards, so that the oxide's outer layers are rebuilt and have O vacancies of their own. This stack's scavenging energies on an inner site of N are for the electrode's middle plane. ", "r²SCAN": 0.21, "LAK": 0.23, "PBEsol": 0.17}, {"member": "Ti115 in a stack of monoclinic HfO₂(010) between TiN(001) electrodes with 3.7 more O per nm², in the electrode's outer plane at interface 1", "r²SCAN": 0.75, "LAK": 0.8, "PBEsol": 0.62}, {"member": "Ti117 in a stack of amorphous Ta₂O₅ between TiN(001) electrodes, in the electrode's outer plane at interface 1", "r²SCAN": 0.25, "LAK": 0.26, "PBEsol": 0.2}, {"member": "Ti124 in a stack of amorphous HfO₂ and amorphous SiO₂ between TiN(001) electrodes with 1.7 more O per nm², in the electrode's outer plane at interface 1", "note": "The clean stack has fields of its own, which a charged defect feels: its bands fall towards the boundary between the oxides from both sides, by about 1.2 eV through the SiO₂. ", "r²SCAN": 0.23, "LAK": 0.25, "PBEsol": 0.17}, {"member": "Ti126 in a stack of amorphous Al₂O₃ between TiN(001) electrodes with 5.2 more O per nm², in the electrode's outer plane at interface 1", "r²SCAN": 0.94, "LAK": 0.99, "PBEsol": 0.78}, {"member": "Ti126 in a stack of amorphous HfO₂ between TiN(001) electrodes, in the electrode's outer plane at interface 1", "r²SCAN": 0.31, "LAK": 0.33, "PBEsol": 0.26}, {"member": "Ti128 in a stack of amorphous ZrO₂ between TiN(001) electrodes, in the electrode's outer plane at interface 1", "r²SCAN": 0.26, "LAK": 0.3, "PBEsol": 0.2}, {"member": "Ti129 in a stack of amorphous SiO₂ between TiN(001) electrodes with 1.7 more O per nm², in the electrode's outer plane at interface 1", "r²SCAN": 0.79, "LAK": 0.83, "PBEsol": 0.67}, {"member": "Ti129 in a stack of amorphous Ta₂O₅ between TiN(001) electrodes with 5.2 more O per nm², in the electrode's outer plane at interface 1", "r²SCAN": 1.04, "LAK": 1.11, "PBEsol": 0.87}, {"member": "Ti130 in a stack of amorphous SiO₂ between TiN(001) electrodes with 1.7 more O per nm², in the electrode's outer plane at interface 1", "r²SCAN": 0.31, "LAK": 0.34, "PBEsol": 0.23}, {"member": "Ti19 in a stack of amorphous HfO₂ and amorphous SiO₂ between TiN(001) electrodes with 1.7 more O per nm², in the electrode's outer plane at interface 2", "note": "The clean stack has fields of its own, which a charged defect feels: its bands fall towards the boundary between the oxides from both sides, by about 1.2 eV through the SiO₂. ", "r²SCAN": 0.86, "LAK": 0.92, "PBEsol": 0.71}, {"member": "Ti19 in a stack of amorphous ZrO₂ between TiN(001) electrodes with 5.2 more O per nm², in the electrode's outer plane at interface 2", "r²SCAN": 1.0, "LAK": 1.04, "PBEsol": 0.85}, {"member": "Ti20 in a stack of amorphous Al₂O₃ between TiN(001) electrodes, in the electrode's outer plane at interface 2", "note": "In r²SCAN this glass's bands lie about 0.6 eV lower in its middle than near its faces, which a charged defect feels. ", "r²SCAN": 0.2, "LAK": 0.21, "PBEsol": 0.15}, {"member": "Ti24 in a stack of amorphous HfO₂ between TiN(001) electrodes with 5.2 more O per nm², in the electrode's outer plane at interface 2", "note": "In r²SCAN this glass's bands lie about 0.3 eV higher in its middle than near its faces, which a charged defect feels. ", "r²SCAN": 0.92, "LAK": 0.97, "PBEsol": 0.77}], "agreement": {"margin": 0.1, "all methods": {"on_each_member's_sign": {"agree": 17, "disagree": 0, "too_close_to_tell": 1}, "on_each_pair's_order": {"agree": 110, "disagree": 0, "too_close_to_tell": 43}}, "LAK against r²SCAN": {"on_each_member's_sign": {"agree": 17, "disagree": 0, "too_close_to_tell": 1}, "on_each_pair's_order": {"agree": 116, "disagree": 0, "too_close_to_tell": 37}, "mean_difference": 0.0356, "mean_absolute_difference_as_percent_of_the_mean_size": 6.2, "mean_absolute_difference_in_changes_between_members_as_percent_of_their_mean_size": 5.5}, "PBEsol against r²SCAN": {"on_each_member's_sign": {"agree": 17, "disagree": 0, "too_close_to_tell": 1}, "on_each_pair's_order": {"agree": 110, "disagree": 0, "too_close_to_tell": 43}, "mean_difference": -0.0978, "mean_absolute_difference_as_percent_of_the_mean_size": 17.0, "mean_absolute_difference_in_changes_between_members_as_percent_of_their_mean_size": 14.8}}}]}